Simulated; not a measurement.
{"formula": "TmMn2Ge2", "space_group": "I4/mmm", "property": "magnetic ground state among collinear orders", "method": {"name": "r²SCAN", "program": "our DFT code", "known_error": "On metals of V to Ni other than oxides and halides in our tests, it told rightly whether a magnet has a net moment or is an antiferromagnet in 82 of 96, made strong magnets' net moments 14% too large on average, and gave moments to 13 of 22 that have no magnetic order. Its competing phases and elements may have used one too. Put on one zero, their energies agreed within 0.13 meV per atom in nine of ten, but about one magnetic run in fifty ended in another state."}, "notes": ["The moments are spins alone, and a site's is that within a sphere whose radius is about 0.4 of its atom's shortest bond.", "Tm is calculated as trivalent, with its 4f electrons held in the core, so their moment and levels are left out. Its PAW file is pslibrary's, regenerated with an added f projector that was set by agreement with VASP.", "r²SCAN can give a metal moments that are too large, or that the real one lacks, and can choose the wrong order.", "r²SCAN's large moments on Mn made several metals' volumes over 5% too large in our tests."], "caution": "Some of these results are doubtful; see the notes after them.", "structure": {"cell": {"a": 4.033, "c": 10.839}, "sites": [["Tm", "2a", 0, 0, 0], ["Mn", "4d", 0, 0.5, 0.25], ["Ge", "4e", 0, 0, 0.3854]], "relaxed_in": "r²SCAN", "starting_structure": "a calculated one from the Materials Project"}, "values": {"magnetic_order_without_4f_moments": "antiferromagnetic", "kind_of_order_is_decided_in_this_method": true, "net_moment_without_4f_moments_μB_per_formula_unit": 0.0, "site_moments_without_4f_moments_μB": {"Mn": [3.46, -3.46]}, "list_of_orders": [{"order": "the ground state's order (spins opposed in all of the Mn–Mn pairs at 2.85 Å and half at 5.42 Å)", "energy_meV_per_magnetic_atom": -50}, {"order": "spins opposed in all of the Mn–Mn pairs at 2.85 Å and all at 5.42 Å", "energy_meV_per_magnetic_atom": -47}, {"order": "spins opposed in all of the Mn–Mn pairs at 2.85 Å and none at 5.42 Å", "energy_meV_per_magnetic_atom": -25}, {"order": "parallel spins", "energy_meV_per_magnetic_atom": 0}]}, "ground_state": {"method": "r²SCAN", "program": "our DFT code", "energy_above_hull_meV_per_atom": 0}, "notes_on_the_results": {"notes": ["By their coarse meshes of k-points, the list's energies can be several meV off.", "Spins are opposed in all of the Mn–Mn pairs at 2.85 Å and in none at 4.03 Å.", "This is the lowest state found from 24 collinear starts. The list's distances and energies, per Mn, are from rougher runs with fewer k-points, on one structure close to the final one. With the two compared states relaxed and with the full k-points, this state lies 46 meV per Mn below parallel spins. The list leaves out further states, from +11.3 up.", "In its magnetic order, a distortion shifts atoms by up to 0.03 Å, which is averaged out in the structure that is given."]}}